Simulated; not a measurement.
{"material": "ErPt₃ on Ge(001)", "family": "metallic compounds on silicon and germanium", "design": {"semiconductor": "Ge", "face": "(001)", "contact": "ErPt3"}, "name": "ErPt₃ on Ge(001)", "semiconductor": "Ge", "semiconductor_face": "(001)", "contact": "ErPt3", "contact_structure": "relaxed from COD 1524324", "contact_space_group": "Pm-3m", "spin": "none, so any magnetic order is left out", "terminating_element": null, "segregated_element": null, "method": "Periodic cells of alternating semiconductor and contact, each with two interfaces and its own orientation of the contact, which takes the strain. The learned potential PET-MAD chose each cell's endings and arrangement. Our DFT code then relaxed all but the semiconductor's middle in r²SCAN (PAW, 480 eV). A barrier joins r²SCAN's Fermi level to the bulk's HSE06 band edges through the electrostatic potential in that middle, with spin–orbit coupling in the valence edge. It and the interface energy are means of the cell's two interfaces. The interface energy is against the bulk semiconductor and the strained contact, whose strain energy is the learned potential's, at the chemical potentials given, which are in the middle of any range that is left free, and against the pure element for any added atoms. That with no reservoir has each cell at the potentials that favour it least, of those that the two crystals allow. A relaxation has settled once its forces are under 0.12 eV/Å and the next step promises under 0.03 eV, or once they are under 0.35 eV/Å and two steps have gained under 0.03 eV.", "check_against_measurements": {"summary": "This method failed its comparison with measurements on such contacts. Against published barriers of 12 compound contacts on Si and Ge, half of them sputtered nitrides and most with one reading, it was 0.30 eV off (root mean square). The difference between two contacts was 0.36 eV off, which is worse than the 0.26 eV of predicting none, and had the right sign in only 7 of 18 pairs that differ by 0.2 eV or more. Three of the nitrides, including the worst miss, had an amorphous layer at the interface, which the calculation lacks, but it fails without them too. SiGe and interface energies are unchecked. So these values are this method's, and aren't known to be a real contact's.", "properties": {}}, "known_limit": "In the comparison with measurements, six of the seven contacts on Ge whose electron barriers were calculated under 0.35 eV measure 0.49 to 0.60 eV. So a low calculated electron barrier on Ge, or a high one for holes, is probably not a real contact's. Where our DFT code holds a lanthanide's 4f shell in the core, it uses pslibrary's PAW files with an added f projector. That projector was set by agreement with VASP, so a repeat in VASP isn't wholly independent.", "notes": ["with one cell, the barrier is that of the arrangement found, and another search could give a different one", "the 4f electrons of Er are held in the core, as for a trivalent atom", "every interface is clean and at 0 K; the search lets the outer 3 to 4 Å of each crystal mix, which for a reactive metal can take up most or all of the contact, as that may be only 11 Å thick", "the search is short and can miss the lowest arrangement, and the barriers have no image lowering or band bending", "the k-mesh is shifted to leave out the zone's centre, so states at a band's very edge aren't sampled; a negative barrier means that the Fermi level lies in the band, and its size is rough", "VASP supplied the band edges' small steps from the k-mesh to the true extrema, and the spin–orbit shift", "the learned potential was given Y in place of Er"], "caution": "Some of these results are doubtful; see the notes after them.", "electron_barrier_eV": 0.77, "hole_barrier_eV": -0.12, "hse06_band_gap_eV": 0.65, "interface_energy_J_per_m2": 0.11, "interface_energy_with_no_reservoir_J_per_m2": 0.87, "values_are": "means over the cells", "cells_without_a_result": 0, "barrier_standard_error_eV": 0.14, "barrier_standard_error_is": "from the 0.14 eV by which such a contact's cells usually scatter", "chemical_potentials_against_the_elements_eV": {"Ge": 0.0, "Er": -2.31, "Pt": -0.77}, "cells": [{"contact_face": "(100)", "contact_strains_percent": [-1.3, -1.3], "area_angstrom2": 64.4, "formula": "Er16Ge60Pt40", "electron_barrier_eV": 0.77, "hole_barrier_eV": -0.12, "interface_energy_J_per_m2": 0.11, "k_mesh": [4, 4, 1], "largest_force_eV_per_angstrom": 0.08, "relaxation_settled": true, "thickest_mixed_layer_angstrom": 0.0, "contact_atoms": 56, "contact_atoms_over_3.6_angstrom_from_the_semiconductors": 44, "structure_from_the_learned_potential": {"lattice_angstrom": [[8.027, 0.0, 0.0], [0.0, 8.027, 0.0], [-2.023, -2.029, 36.931]], "species": ["Pt", "Pt", "Pt", "Pt", "Pt", "Pt", "Pt", "Pt", "Pt", "Pt", "Pt", "Pt", "Er", "Er", "Er", "Er", "Ge", "Ge", "Ge", "Ge", "Ge", "Ge", "Ge", "Ge", "Ge", "Ge", "Ge", "Ge", "Ge", "Ge", "Ge", "Ge", "Ge", "Ge", "Ge", "Ge", "Ge", "Ge", "Ge", "Ge", "Ge", "Ge", "Ge", "Ge", "Ge", "Ge", "Ge", "Ge", "Ge", "Ge", "Ge", "Ge", "Ge", "Ge", "Ge", "Ge", "Ge", "Ge", "Ge", "Ge", "Ge", "Ge", "Ge", "Ge", "Ge", "Ge", "Ge", "Ge", "Ge", "Ge", "Ge", "Ge", "Ge", "Ge", "Ge", "Ge", "Er", "Er", "Er", "Er", "Pt", "Pt", "Pt", "Pt", "Pt", "Pt", "Pt", "Pt", "Pt", "Pt", "Pt", "Pt", "Pt", "Pt", "Pt", "Pt", "Er", "Er", "Er", "Er", "Pt", "Pt", "Pt", "Pt", "Pt", "Pt", "Pt", "Pt", "Pt", "Pt", "Pt", "Pt", "Er", "Er", "Er", "Er"], "cartesian_positions_angstrom": [[4.022, 6.026, -14.273], [4.022, 2.013, -14.273], [6.042, 4.019, -14.25], [1.999, 8.032, -14.25], [1.999, 4.018, -14.249], [6.042, 8.032, -14.25], [8.035, 6.025, -14.233], [8.035, 2.011, -14.233], [6.056, 2.01, -12.304], [1.984, 2.009, -12.303], [6.056, 6.023, -12.304], [1.984, 6.022, -12.303], [4.02, 8.03, -12.057], [4.02, 4.016, -12.057], [8.034, 8.029, -11.919], [8.034, 4.016, -11.919], [2.585, 6.027, -9.97], [5.456, 6.026, -9.97], [2.585, 2.014, -9.97], [5.456, 2.013, -9.97], [5.93, 8.034, -8.563], [5.93, 4.02, -8.563], [2.115, 8.034, -8.563], [2.115, 4.021, -8.563], [8.034, 8.029, -7.221], [8.034, 4.016, -7.221], [4.022, 0.005, -7.018], [4.021, 4.018, -7.018], [4.014, 6.024, -5.634], [4.014, 2.011, -5.634], [0.002, 6.022, -5.741], [0.002, 2.008, -5.741], [6.02, 2.007, -4.257], [6.02, 6.02, -4.257], [2.007, 2.007, -4.257], [2.007, 6.02, -4.257], [6.02, 4.013, -2.838], [6.02, 8.027, -2.838], [2.007, 4.013, -2.838], [2.007, 8.027, -2.838], [0.0, 0.0, -1.419], [0.0, 4.013, -1.419], [4.013, 0.0, -1.419], [4.013, 4.013, -1.419], [0.0, 2.007, 0.0], [0.0, 6.02, 0.0], [4.013, 2.007, 0.0], [4.013, 6.02, 0.0], [2.007, 6.02, 1.419], [2.007, 2.007, 1.419], [6.02, 6.02, 1.419], [6.02, 2.007, 1.419], [2.007, 8.027, 2.838], [2.007, 4.013, 2.838], [6.02, 8.027, 2.838], [6.02, 4.013, 2.838], [4.013, 4.013, 4.257], [4.013, 0.0, 4.257], [8.027, 4.013, 4.257], [8.027, 0.0, 4.257], [4.01, 6.019, 5.742], [4.009, 2.006, 5.631], [8.024, 6.019, 5.742], [8.022, 2.006, 5.631], [6.014, 2.005, 7.012], [2.001, 2.005, 7.012], [6.016, 6.017, 7.222], [2.003, 6.017, 7.222], [6.012, 3.908, 8.559], [6.014, 0.099, 8.558], [2.001, 0.099, 8.558], [1.999, 3.908, 8.56], [4.004, 3.435, 9.965], [8.018, 3.435, 9.965], [4.007, 0.566, 9.965], [8.02, 0.566, 9.965], [6.009, 6.004, 11.907], [1.996, 6.004, 11.908], [1.995, 1.992, 12.048], [6.009, 1.992, 12.048], [4.002, 7.984, 12.296], [8.015, 7.984, 12.296], [4.002, 4.028, 12.299], [8.015, 4.028, 12.299], [4.004, 6.005, 14.223], [8.016, 6.005, 14.223], [6.011, 7.996, 14.24], [1.997, 7.996, 14.24], [1.997, 4.014, 14.241], [6.01, 4.014, 14.242], [8.016, 1.992, 14.264], [4.003, 1.992, 14.264], [4.003, 8.009, 16.378], [4.003, 4.004, 16.378], [8.016, 8.009, 16.378], [8.015, 4.004, 16.378], [1.996, 6.005, 16.359], [1.996, 1.991, 16.359], [6.009, 6.005, 16.361], [6.009, 1.991, 16.36], [1.997, 8.012, 18.459], [1.997, 3.998, 18.459], [6.01, 8.012, 18.463], [6.01, 3.998, 18.463], [4.003, 6.005, 18.459], [4.003, 1.991, 18.462], [8.017, 6.005, 18.458], [8.017, 1.991, 18.462], [4.007, 8.012, 20.544], [4.007, 4.0, 20.544], [8.014, 8.012, 20.543], [8.014, 4.0, 20.543], [1.997, 6.004, 20.561], [1.997, 1.991, 20.563], [6.01, 6.004, 20.561], [6.01, 1.991, 20.563]]}, "structure_relaxed_in_r2scan": {"lattice_angstrom": [[8.027, 0.0, 0.0], [0.0, 8.027, 0.0], [-2.02, -2.026, 36.822]], "species": ["Pt", "Pt", "Pt", "Pt", "Pt", "Pt", "Pt", "Pt", "Pt", "Pt", "Pt", "Pt", "Er", "Er", "Er", "Er", "Ge", "Ge", "Ge", "Ge", "Ge", "Ge", "Ge", "Ge", "Ge", "Ge", "Ge", "Ge", "Ge", "Ge", "Ge", "Ge", "Ge", "Ge", "Ge", "Ge", "Ge", "Ge", "Ge", "Ge", "Ge", "Ge", "Ge", "Ge", "Ge", "Ge", "Ge", "Ge", "Ge", "Ge", "Ge", "Ge", "Ge", "Ge", "Ge", "Ge", "Ge", "Ge", "Ge", "Ge", "Ge", "Ge", "Ge", "Ge", "Ge", "Ge", "Ge", "Ge", "Ge", "Ge", "Ge", "Ge", "Ge", "Ge", "Ge", "Ge", "Er", "Er", "Er", "Er", "Pt", "Pt", "Pt", "Pt", "Pt", "Pt", "Pt", "Pt", "Pt", "Pt", "Pt", "Pt", "Pt", "Pt", "Pt", "Pt", "Er", "Er", "Er", "Er", "Pt", "Pt", "Pt", "Pt", "Pt", "Pt", "Pt", "Pt", "Pt", "Pt", "Pt", "Pt", "Er", "Er", "Er", "Er"], "cartesian_positions_angstrom": [[4.017, 6.026, -14.272], [4.017, 2.015, -14.272], [6.042, 4.02, -14.252], [1.992, 8.033, -14.254], [1.992, 4.02, -14.253], [6.042, 8.033, -14.253], [8.03, 6.026, -14.216], [8.03, 2.014, -14.216], [6.044, 2.014, -12.274], [1.99, 2.014, -12.275], [6.044, 6.027, -12.274], [1.99, 6.027, -12.275], [4.017, 8.034, -12.18], [4.017, 4.02, -12.179], [8.031, 8.034, -12.055], [8.031, 4.02, -12.054], [2.635, 6.025, -9.956], [5.396, 6.026, -9.955], [2.635, 2.011, -9.956], [5.396, 2.012, -9.955], [5.91, 8.032, -8.558], [5.91, 4.019, -8.558], [2.12, 8.031, -8.559], [2.12, 4.018, -8.559], [8.028, 8.029, -7.219], [8.028, 4.016, -7.219], [4.014, 0.004, -7.01], [4.014, 4.017, -7.011], [4.014, 6.023, -5.631], [4.014, 2.01, -5.63], [0.001, 6.022, -5.743], [0.001, 2.009, -5.743], [6.02, 2.007, -4.257], [6.02, 6.02, -4.257], [2.007, 2.007, -4.257], [2.007, 6.02, -4.257], [6.02, 4.013, -2.838], [6.02, 8.027, -2.838], [2.007, 4.013, -2.838], [2.007, 8.027, -2.838], [0.0, 0.0, -1.419], [0.0, 4.013, -1.419], [4.013, 0.0, -1.419], [4.013, 4.013, -1.419], [0.0, 2.007, 0.0], [0.0, 6.02, 0.0], [4.013, 2.007, 0.0], [4.013, 6.02, 0.0], [2.007, 6.02, 1.419], [2.007, 2.007, 1.419], [6.02, 6.02, 1.419], [6.02, 2.007, 1.419], [2.007, 8.027, 2.838], [2.007, 4.013, 2.838], [6.02, 8.027, 2.838], [6.02, 4.013, 2.838], [4.013, 4.013, 4.257], [4.013, 0.0, 4.257], [8.027, 4.013, 4.257], [8.027, 0.0, 4.257], [4.012, 6.019, 5.746], [4.01, 2.006, 5.634], [8.025, 6.019, 5.746], [8.024, 2.006, 5.634], [6.016, 2.006, 7.017], [2.003, 2.006, 7.017], [6.018, 6.018, 7.224], [2.005, 6.018, 7.225], [6.015, 3.899, 8.569], [6.016, 0.11, 8.566], [2.002, 0.11, 8.566], [2.002, 3.899, 8.569], [4.008, 3.383, 9.971], [8.021, 3.383, 9.971], [4.008, 0.619, 9.97], [8.021, 0.619, 9.97], [6.011, 6.008, 12.074], [1.998, 6.008, 12.072], [1.998, 1.996, 12.199], [6.012, 1.996, 12.2], [4.004, 7.996, 12.29], [8.018, 7.996, 12.29], [4.004, 4.022, 12.294], [8.018, 4.022, 12.294], [4.004, 6.01, 14.237], [8.018, 6.01, 14.237], [6.011, 7.997, 14.274], [1.998, 7.997, 14.273], [1.998, 4.021, 14.275], [6.011, 4.021, 14.276], [8.018, 1.995, 14.294], [4.003, 1.995, 14.294], [4.005, 8.009, 16.354], [4.005, 4.007, 16.354], [8.017, 8.009, 16.354], [8.017, 4.007, 16.354], [1.997, 6.008, 16.354], [1.997, 1.995, 16.361], [6.011, 6.008, 16.351], [6.011, 1.995, 16.358], [1.997, 8.012, 18.424], [1.997, 4.004, 18.424], [6.01, 8.012, 18.421], [6.01, 4.004, 18.421], [4.006, 6.008, 18.429], [4.006, 1.994, 18.426], [8.015, 6.008, 18.429], [8.015, 1.994, 18.426], [4.01, 8.014, 20.496], [4.01, 4.002, 20.496], [8.011, 8.014, 20.496], [8.011, 4.002, 20.496], [1.997, 6.008, 20.49], [1.997, 1.994, 20.488], [6.01, 6.008, 20.496], [6.01, 1.994, 20.494]]}}], "notes_on_the_results": {"notes": ["at hole barriers under 0.02 eV the Fermi level is inside r²SCAN's own valence band, whose holes may hold the barrier up", "the search could add or remove atoms at the chemical potentials given, as if from a reservoir, and the interface energy includes what that gained; had the two crystals been their only source, with pure elements left over, the same cells would give 0.87 J/m², or less if those elements reacted in turn"]}, "run_times": ["structure search with the learned potential PET-MAD, 3 runs (116 to 148 atoms): 556 to 890 s each on 16 vCPUs (AMD EPYC).", "r²SCAN relaxation in our DFT code (116 atoms): 116 s on 16 vCPUs (AMD EPYC).", "r²SCAN single point in our DFT code (116 atoms): 1,006 s on 16 vCPUs (AMD EPYC)."]}